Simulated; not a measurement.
{"material": "Sc on GaP(001)", "family": "semiconductors under one contact", "design": {"semiconductor": "GaP", "face": "(001)", "contact": "Sc"}, "name": "Sc on GaP(001)", "semiconductor": "GaP", "semiconductor_face": "(001)", "contact": "Sc", "contact_structure": "hcp", "contact_space_group": "P6_3/mmc", "spin": "none, so any magnetic order is left out", "terminating_element": null, "segregated_element": null, "method": "Periodic cells of alternating semiconductor and contact, each with two interfaces and its own orientation of the contact, which takes the strain. The learned potential PET-MAD chose each cell's endings and arrangement. Our DFT code then relaxed all but the semiconductor's middle in r²SCAN (PAW, 480 eV). A barrier joins r²SCAN's Fermi level to the bulk's HSE06 band edges through the electrostatic potential in that middle, with spin–orbit coupling in the valence edge. It and the interface energy are means of the cell's two interfaces. The interface energy is against the bulk semiconductor and the strained contact, whose strain energy is the learned potential's, at the chemical potentials given, which are in the middle of any range that is left free, and against the pure element for any added atoms. That with no reservoir has each cell at the potentials that favour it least, of those that the two crystals allow. A relaxation has settled once its forces are under 0.12 eV/Å and the next step promises under 0.03 eV, or once they are under 0.35 eV/Å and two steps have gained under 0.03 eV.", "check_against_measurements": {"summary": "The calculated electron barriers were compared with 84 published values, for cleanly laid metals and a few silicides on 16 semiconductors, and their difference between two semiconductors under one contact was 0.42 eV off (root mean square), or 0.38 eV without two partly finished cases. Diamond, SiC, GaN and ZnO were then set aside, as their barriers had been 0.6 to 1.2 eV off in separate checks of changing the contact, and on the other eleven it was 0.30 eV off, against 0.58 eV for predicting none, with barriers that were 0.16 eV too low on average, and nearly 0.4 eV on ZnS, ZnTe and CdTe. The difference between two contacts on one III–V crystal was worse than predicting none, and so was that between two nitrides or other such compounds on Si or Ge. On Ge, counting a later comparison, six of the seven contacts that were calculated under 0.35 eV measure 0.49 to 0.60. The ordered alloys, InAs, GaSb, AlSb, AlP, BP, BAs, BeTe, CdSe, the polar faces of CdS, compound contacts on any of these but Si and Ge, hole barriers, interface energies and the effect of changing the face are unchecked.", "properties": {"electron barrier": {"bar": "missed, with an error in a change of 0.42 eV, against a bar of 0.40 and 1.50 for predicting no change, once two partly finished cases are counted", "least_change_taken_as_resolved": "0.45 eV"}}, "failed": {"a barrier's change between two contacts on one III–V crystal": "an error in a change of 0.22 eV, against a bar of 0.40 and 0.17 for predicting no change", "a barrier's change between two nitrides or other such compounds on Si or Ge": "an error in a change of 0.36 eV, against a bar of 0.40 and 0.26 for predicting no change"}}, "notes": ["every interface is clean and at 0 K; the search lets the outer 3 to 4 Å of each crystal mix, which for a reactive metal can take up most or all of the contact, as that may be only 11 Å thick", "the search is short and can miss the lowest arrangement, and the barriers have no image lowering or band bending", "the k-mesh is shifted to leave out the zone's centre, so states at a band's very edge aren't sampled; a negative barrier means that the Fermi level lies in the band, and its size is rough", "VASP supplied the band edges' small steps from the k-mesh to the true extrema, and the spin–orbit shift"], "caution": "Some of these results are doubtful; see the notes after them.", "electron_barrier_eV": 0.75, "hole_barrier_eV": 1.49, "hse06_band_gap_eV": 2.23, "interface_energy_J_per_m2": -2.97, "interface_energy_with_no_reservoir_J_per_m2": -2.56, "values_are": "means over the cells", "cells_without_a_result": 0, "barrier_standard_error_eV": 0.19, "barrier_standard_error_is": "from the difference between a cell's two interfaces", "chemical_potentials_against_the_elements_eV": {"Ga": -0.53, "P": -0.53, "Sc": 0.0}, "cells": [{"contact_face": "(10-10)", "contact_strains_percent": [5.1, -1.8], "area_angstrom2": 89.1, "formula": "Ga46P55Sc45", "electron_barrier_eV": 0.61, "hole_barrier_eV": 1.63, "interface_energy_J_per_m2": -3.0, "rough_electron_barriers_at_the_semiconductors_upper_and_lower_faces_from_the_field_in_its_middle_eV": [0.93, 0.29], "depth_of_the_deepest_atom_whose_bonding_differs_from_the_bulks_angstrom": 5.5, "k_mesh": [6, 2, 1], "largest_force_eV_per_angstrom": 0.086, "relaxation_settled": true, "thickest_mixed_layer_angstrom": 5.6, "contact_atoms": 45, "contact_atoms_over_3.6_angstrom_from_the_semiconductors": 3, "structure_from_the_learned_potential": {"lattice_angstrom": [[3.854, 3.854, 0.0], [-11.561, 11.561, 0.0], [-2.931, 5.831, 33.815]], "species": ["P", "Sc", "P", "Sc", "Sc", "Sc", "Sc", "Sc", "Sc", "P", "P", "P", "P", "Sc", "Sc", "Sc", "Sc", "Ga", "Ga", "Ga", "Ga", "Sc", "Sc", "Sc", "Sc", "P", "P", "P", "P", "P", "P", "Ga", "Ga", "Ga", "Ga", "Ga", "Ga", "P", "P", "P", "P", "P", "P", "Ga", "Ga", "Ga", "Ga", "Ga", "Ga", "P", "P", "P", "P", "P", "P", "Ga", "Ga", "Ga", "Ga", "Ga", "Ga", "P", "P", "P", "P", "P", "P", "Ga", "Ga", "Ga", "Ga", "Ga", "Ga", "P", "P", "P", "P", "P", "P", "Ga", "Ga", "Ga", "Ga", "Ga", "Ga", "P", "P", "P", "P", "P", "P", "Ga", "Ga", "Ga", "Ga", "Ga", "Ga", "P", "P", "P", "P", "P", "P", "Ga", "Ga", "Ga", "Ga", "Ga", "Ga", "Sc", "Sc", "Sc", "Sc", "P", "Sc", "Sc", "Sc", "Sc", "Sc", "Sc", "P", "P", "P", "P", "P", "P", "Sc", "Sc", "Sc", "Sc", "Sc", "Sc", "Sc", "Sc", "Sc", "Sc", "Sc", "Sc", "Sc", "Sc", "Sc", "Sc", "Sc", "Sc", "Sc", "Sc"], "cartesian_positions_angstrom": [[-10.057, 12.375, -13.612], [-1.939, 5.22, -12.907], [-5.13, 11.051, -12.967], [0.008, 2.91, -12.873], [-7.682, 11.636, -12.895], [-6.688, 8.616, -12.099], [-3.494, 9.188, -12.154], [0.85, 6.302, -11.909], [-4.447, 6.343, -11.613], [-1.657, 7.432, -11.697], [-7.815, 13.629, -10.957], [-8.194, 10.218, -10.832], [-0.466, 2.337, -10.44], [1.884, 3.792, -10.284], [-10.098, 12.007, -10.733], [-5.774, 11.66, -10.421], [-1.358, 5.176, -9.82], [-4.858, 8.707, -9.815], [-0.031, 8.125, -10.105], [-2.978, 10.666, -9.801], [1.176, 6.157, -9.054], [-4.1, 5.957, -8.035], [-7.753, 13.515, -8.338], [-7.616, 9.548, -8.476], [0.05, 1.947, -8.017], [-9.643, 11.546, -7.729], [2.032, 3.812, -7.565], [-5.884, 11.59, -7.721], [-5.856, 7.768, -7.683], [-1.934, 3.946, -7.498], [-1.864, 7.66, -7.746], [-7.806, 7.674, -6.168], [-7.707, 11.561, -6.122], [-0.094, 7.619, -6.139], [-3.693, 7.815, -6.134], [0.082, -0.04, -6.045], [0.052, 3.927, -6.093], [-7.708, 9.634, -4.769], [-7.708, 13.488, -4.769], [-3.854, 5.781, -4.769], [-3.854, 9.634, -4.769], [0.0, 1.927, -4.769], [0.0, 5.781, -4.769], [-5.781, 5.781, -3.406], [-5.781, 9.634, -3.406], [1.927, 5.781, -3.406], [-1.927, 5.781, -3.406], [-9.634, 9.634, -3.406], [1.927, 1.927, -3.406], [-5.781, 7.708, -2.044], [-5.781, 11.561, -2.044], [-1.927, 3.854, -2.044], [-1.927, 7.708, -2.044], [-9.634, 11.561, -2.044], [1.927, 3.854, -2.044], [0.0, 7.708, -0.681], [-3.854, 7.708, -0.681], [0.0, 0.0, -0.681], [0.0, 3.854, -0.681], [-3.854, 11.561, -0.681], [-7.708, 11.561, -0.681], [-3.854, 5.781, 0.681], [-3.854, 9.634, 0.681], [0.0, 1.927, 0.681], [0.0, 5.781, 0.681], [-7.708, 9.634, 0.681], [-7.708, 13.488, 0.681], [1.927, 5.781, 2.044], [-1.927, 5.781, 2.044], [-9.634, 9.634, 2.044], [1.927, 1.927, 2.044], [-5.781, 5.781, 2.044], [-5.781, 9.634, 2.044], [-1.927, 3.854, 3.406], [-1.927, 7.708, 3.406], [-9.634, 11.561, 3.406], [1.927, 3.854, 3.406], [-5.781, 7.708, 3.406], [-5.781, 11.561, 3.406], [0.0, 0.0, 4.769], [0.0, 3.854, 4.769], [-3.854, 11.561, 4.769], [-7.708, 11.561, 4.769], [0.0, 7.708, 4.769], [-3.854, 7.708, 4.769], [0.027, 1.932, 6.116], [-0.007, 5.785, 6.13], [-7.688, 9.622, 6.136], [-7.686, 13.483, 6.163], [-3.882, 5.78, 6.144], [-3.884, 9.637, 6.146], [1.951, 5.72, 7.413], [-1.941, 5.796, 7.441], [-9.634, 13.404, 7.514], [-9.578, 9.67, 7.519], [-5.821, 5.843, 7.47], [-5.795, 9.699, 7.532], [1.971, 3.834, 8.841], [-9.603, 11.533, 8.932], [-1.954, 3.815, 8.824], [-5.789, 11.615, 8.974], [-2.001, 7.734, 8.858], [-5.837, 7.748, 8.95], [-7.656, 14.785, 10.269], [0.074, 3.726, 10.255], [-7.78, 12.021, 10.458], [-0.056, 7.69, 10.252], [-7.762, 8.087, 10.476], [-3.906, 7.817, 10.389], [1.872, 5.691, 10.876], [-5.771, 9.926, 11.064], [-1.935, 5.724, 10.816], [-1.981, 9.732, 10.955], [0.552, 1.602, 11.294], [3.81, 4.16, 13.397], [-0.077, 3.794, 13.034], [0.001, 7.76, 12.921], [-7.877, 11.91, 13.341], [-3.906, 7.668, 13.1], [-7.627, 7.935, 13.248], [1.784, 5.933, 13.592], [-5.771, 9.903, 13.772], [-1.961, 5.725, 13.41], [-1.917, 9.567, 13.663], [-5.924, 13.843, 14.138], [-9.734, 13.841, 14.278], [1.275, 4.668, 15.753], [-3.713, 9.539, 15.579], [-1.517, 7.261, 15.403], [-7.988, 14.029, 16.124], [-5.851, 11.802, 15.772], [-8.946, 11.097, 16.549], [0.218, 1.978, 16.335], [-2.005, 4.138, 15.741], [-4.43, 6.182, 16.17], [-6.653, 8.745, 16.34], [-6.875, 12.936, 18.826], [2.478, 4.183, 18.632], [0.144, 6.529, 18.028], [-2.551, 8.015, 18.126], [-4.703, 10.453, 18.254], [-9.965, 12.697, 19.02], [-0.713, 3.56, 19.079], [-3.611, 5.112, 20.306], [-5.61, 7.343, 19.013], [-7.74, 9.881, 19.471]]}, "structure_relaxed_in_r2scan": {"lattice_angstrom": [[3.854, 3.854, 0.0], [-11.561, 11.561, 0.0], [-2.968, 6.122, 33.766]], "species": ["P", "Sc", "P", "Sc", "Sc", "Sc", "Sc", "Sc", "Sc", "P", "P", "P", "P", "Sc", "Sc", "Sc", "Sc", "Ga", "Ga", "Ga", "Ga", "Sc", "Sc", "Sc", "Sc", "P", "P", "P", "P", "P", "P", "Ga", "Ga", "Ga", "Ga", "Ga", "Ga", "P", "P", "P", "P", "P", "P", "Ga", "Ga", "Ga", "Ga", "Ga", "Ga", "P", "P", "P", "P", "P", "P", "Ga", "Ga", "Ga", "Ga", "Ga", "Ga", "P", "P", "P", "P", "P", "P", "Ga", "Ga", "Ga", "Ga", "Ga", "Ga", "P", "P", "P", "P", "P", "P", "Ga", "Ga", "Ga", "Ga", "Ga", "Ga", "P", "P", "P", "P", "P", "P", "Ga", "Ga", "Ga", "Ga", "Ga", "Ga", "P", "P", "P", "P", "P", "P", "Ga", "Ga", "Ga", "Ga", "Ga", "Ga", "Sc", "Sc", "Sc", "Sc", "P", "Sc", "Sc", "Sc", "Sc", "Sc", "Sc", "P", "P", "P", "P", "P", "P", "Sc", "Sc", "Sc", "Sc", "Sc", "Sc", "Sc", "Sc", "Sc", "Sc", "Sc", "Sc", "Sc", "Sc", "Sc", "Sc", "Sc", "Sc", "Sc", "Sc"], "cartesian_positions_angstrom": [[-10.021, 12.158, -13.591], [-1.972, 5.222, -12.682], [-5.07, 11.12, -13.026], [-0.032, 2.657, -12.926], [-7.627, 11.624, -12.88], [-6.61, 8.575, -12.243], [-3.478, 9.182, -12.172], [0.863, 6.188, -12.002], [-4.529, 6.354, -11.636], [-1.448, 7.574, -11.809], [-7.827, 13.557, -10.866], [-8.031, 10.115, -10.854], [-0.36, 2.061, -10.494], [1.834, 3.705, -10.252], [-9.965, 11.789, -10.554], [-5.766, 11.74, -10.44], [-1.474, 6.102, -9.563], [-4.722, 8.561, -9.805], [0.365, 8.25, -10.249], [-3.099, 10.721, -9.818], [1.303, 6.184, -9.136], [-4.272, 5.867, -8.063], [-7.75, 13.495, -8.261], [-7.715, 9.653, -8.406], [0.074, 1.849, -8.006], [-9.614, 11.532, -7.815], [1.967, 3.827, -7.61], [-5.855, 11.584, -7.784], [-5.918, 7.798, -7.735], [-1.896, 4.029, -7.601], [-1.991, 7.715, -7.577], [-7.836, 7.674, -6.198], [-7.68, 11.55, -6.13], [-0.028, 7.62, -6.164], [-3.86, 7.788, -6.12], [0.044, -0.037, -6.052], [0.018, 3.937, -6.134], [-7.708, 9.634, -4.769], [-7.708, 13.488, -4.769], [-3.854, 5.781, -4.769], [-3.854, 9.634, -4.769], [0.0, 1.927, -4.769], [0.0, 5.781, -4.769], [-5.781, 5.781, -3.406], [-5.781, 9.634, -3.406], [1.927, 5.781, -3.406], [-1.927, 5.781, -3.406], [-9.634, 9.634, -3.406], [1.927, 1.927, -3.406], [-5.781, 7.708, -2.044], [-5.781, 11.561, -2.044], [-1.927, 3.854, -2.044], [-1.927, 7.708, -2.044], [-9.634, 11.561, -2.044], [1.927, 3.854, -2.044], [0.0, 7.708, -0.681], [-3.854, 7.708, -0.681], [0.0, 0.0, -0.681], [0.0, 3.854, -0.681], [-3.854, 11.561, -0.681], [-7.708, 11.561, -0.681], [-3.854, 5.781, 0.681], [-3.854, 9.634, 0.681], [0.0, 1.927, 0.681], [0.0, 5.781, 0.681], [-7.708, 9.634, 0.681], [-7.708, 13.488, 0.681], [1.927, 5.781, 2.044], [-1.927, 5.781, 2.044], [-9.634, 9.634, 2.044], [1.927, 1.927, 2.044], [-5.781, 5.781, 2.044], [-5.781, 9.634, 2.044], [-1.927, 3.854, 3.406], [-1.927, 7.708, 3.406], [-9.634, 11.561, 3.406], [1.927, 3.854, 3.406], [-5.781, 7.708, 3.406], [-5.781, 11.561, 3.406], [0.0, 0.0, 4.769], [0.0, 3.854, 4.769], [-3.854, 11.561, 4.769], [-7.708, 11.561, 4.769], [0.0, 7.708, 4.769], [-3.854, 7.708, 4.769], [0.028, 1.93, 6.106], [0.005, 5.783, 6.124], [-7.672, 9.621, 6.122], [-7.675, 13.483, 6.147], [-3.869, 5.782, 6.138], [-3.875, 9.637, 6.144], [1.959, 5.721, 7.432], [-1.926, 5.79, 7.456], [-9.628, 13.4, 7.5], [-9.56, 9.649, 7.514], [-5.808, 5.827, 7.487], [-5.787, 9.692, 7.55], [1.992, 3.824, 8.815], [-9.546, 11.527, 8.897], [-1.935, 3.81, 8.815], [-5.782, 11.601, 8.962], [-1.992, 7.725, 8.857], [-5.835, 7.732, 8.953], [-7.623, 14.771, 10.211], [0.096, 3.706, 10.244], [-7.74, 12.05, 10.467], [-0.05, 7.652, 10.257], [-7.751, 7.96, 10.479], [-3.9, 7.792, 10.408], [1.867, 5.695, 10.913], [-5.794, 9.847, 11.092], [-1.915, 5.675, 10.799], [-1.949, 9.674, 10.983], [0.541, 1.575, 11.243], [3.932, 4.085, 13.348], [-0.026, 3.696, 13.051], [0.064, 7.663, 12.929], [-7.805, 11.765, 13.351], [-3.939, 7.518, 13.112], [-7.566, 7.848, 13.247], [1.906, 5.838, 13.702], [-5.803, 9.918, 13.79], [-1.876, 5.658, 13.346], [-1.972, 9.414, 13.672], [-5.891, 13.724, 14.109], [-9.663, 13.52, 14.275], [0.955, 4.908, 15.898], [-3.842, 9.5, 15.63], [-1.618, 7.265, 15.368], [-8.097, 14.155, 16.175], [-5.917, 11.84, 15.909], [-9.14, 11.337, 16.342], [0.054, 2.061, 16.102], [-2.096, 4.211, 15.597], [-4.704, 6.2, 16.164], [-6.841, 8.908, 16.255], [-6.948, 13.19, 18.9], [2.438, 4.505, 18.576], [0.173, 7.077, 18.078], [-2.787, 7.828, 18.077], [-4.909, 10.281, 18.404], [-10.0, 12.993, 18.884], [-0.714, 4.019, 19.038], [-3.668, 5.368, 20.476], [-5.882, 7.311, 18.926], [-7.849, 10.054, 19.342]]}}, {"contact_face": "(0001)", "contact_strains_percent": [-1.8, -5.5], "area_angstrom2": 44.6, "formula": "Ga24P29Sc29", "electron_barrier_eV": 0.87, "hole_barrier_eV": 1.36, "interface_energy_J_per_m2": -3.07, "rough_electron_barriers_at_the_semiconductors_upper_and_lower_faces_from_the_field_in_its_middle_eV": [1.32, 0.43], "k_mesh": [6, 4, 1], "largest_force_eV_per_angstrom": 0.098, "relaxation_settled": true, "thickest_mixed_layer_angstrom": 2.7, "contact_atoms": 29, "contact_atoms_over_3.6_angstrom_from_the_semiconductors": 10, "structure_from_the_learned_potential": {"lattice_angstrom": [[3.854, 3.854, 0.0], [-7.707, 3.854, 0.0], [-3.863, 0.925, 37.9]], "species": ["Sc", "Sc", "Sc", "Sc", "Sc", "P", "P", "P", "Sc", "Sc", "Sc", "Sc", "Sc", "Sc", "Ga", "Ga", "Ga", "P", "P", "P", "Ga", "Ga", "Ga", "P", "P", "P", "Ga", "Ga", "Ga", "P", "P", "P", "Ga", "Ga", "Ga", "P", "P", "P", "Ga", "Ga", "Ga", "P", "P", "P", "Ga", "Ga", "Ga", "P", "P", "P", "Ga", "Ga", "Ga", "P", "P", "P", "Ga", "Ga", "Ga", "P", "Sc", "Sc", "Sc", "P", "P", "P", "P", "Sc", "Sc", "Sc", "Sc", "Sc", "Sc", "Sc", "Sc", "Sc", "Sc", "Sc", "Sc", "Sc", "Sc", "Sc"], "cartesian_positions_angstrom": [[2.896, 2.962, -14.602], [0.412, 5.281, -14.454], [-2.478, 4.319, -14.469], [-0.132, 2.078, -14.39], [-5.665, 3.748, -14.387], [-7.64, 3.925, -12.346], [-0.055, 3.834, -12.275], [-3.876, 3.786, -12.283], [-5.753, 5.801, -11.75], [-1.929, 1.918, -11.726], [-1.934, 5.774, -11.73], [-7.709, 3.855, -9.652], [-0.007, 3.851, -9.623], [-3.859, 3.84, -9.628], [-5.787, 5.778, -9.017], [-1.94, 5.776, -8.998], [-1.93, 1.919, -8.99], [-5.783, 3.852, -7.528], [1.93, 3.842, -7.524], [-1.928, 3.849, -7.52], [-3.857, 3.854, -6.101], [0.001, 0.0, -6.101], [0.003, 3.854, -6.101], [-3.854, 5.781, -4.769], [0.0, 1.927, -4.769], [-3.854, 1.927, -4.769], [-1.927, 1.927, -3.406], [-1.927, 5.781, -3.406], [1.927, 1.927, -3.406], [-1.927, 3.854, -2.044], [-5.781, 3.854, -2.044], [1.927, 3.854, -2.044], [0.0, 0.0, -0.681], [0.0, 3.854, -0.681], [-3.854, 3.854, -0.681], [0.0, 1.927, 0.681], [-3.854, 1.927, 0.681], [-3.854, 5.781, 0.681], [-1.927, 5.781, 2.044], [1.927, 1.927, 2.044], [-1.927, 1.927, 2.044], [-5.781, 3.854, 3.406], [1.927, 3.854, 3.406], [-1.927, 3.854, 3.406], [0.0, 3.854, 4.769], [-3.854, 3.854, 4.769], [0.0, 0.0, 4.769], [-3.848, 1.918, 6.131], [-3.856, 5.784, 6.154], [-0.009, 1.928, 6.122], [-1.923, 1.908, 7.479], [1.894, 1.944, 7.48], [-1.902, 5.778, 7.499], [-1.887, 3.819, 8.833], [-5.793, 3.893, 8.865], [1.94, 3.843, 8.932], [-3.796, 4.02, 10.189], [-3.814, 7.153, 10.24], [-0.036, 3.631, 10.356], [-0.342, 5.828, 11.424], [-1.653, 1.616, 11.549], [-6.06, 5.347, 11.672], [-2.748, 5.843, 12.594], [1.632, 3.646, 13.276], [-1.618, 3.552, 13.403], [-0.028, 0.351, 13.539], [-4.628, 4.36, 13.688], [0.105, 5.626, 14.091], [-0.273, 2.335, 15.176], [-4.936, 6.467, 15.376], [-2.728, 4.377, 15.59], [-6.017, 3.608, 15.631], [1.307, 1.538, 18.128], [-3.359, 6.126, 18.206], [-0.95, 3.853, 18.133], [2.117, 4.658, 17.95], [-4.08, 3.03, 18.095], [2.595, 2.863, 20.798], [-5.829, 3.584, 20.809], [0.333, 5.144, 20.712], [-0.458, 2.027, 20.771], [-2.798, 4.376, 20.788]]}, "structure_relaxed_in_r2scan": {"lattice_angstrom": [[3.854, 3.854, 0.0], [-7.707, 3.854, 0.0], [-3.877, 0.911, 37.815]], "species": ["Sc", "Sc", "Sc", "Sc", "Sc", "P", "P", "P", "Sc", "Sc", "Sc", "Sc", "Sc", "Sc", "Ga", "Ga", "Ga", "P", "P", "P", "Ga", "Ga", "Ga", "P", "P", "P", "Ga", "Ga", "Ga", "P", "P", "P", "Ga", "Ga", "Ga", "P", "P", "P", "Ga", "Ga", "Ga", "P", "P", "P", "Ga", "Ga", "Ga", "P", "P", "P", "Ga", "Ga", "Ga", "P", "P", "P", "Ga", "Ga", "Ga", "P", "Sc", "Sc", "Sc", "P", "P", "P", "P", "Sc", "Sc", "Sc", "Sc", "Sc", "Sc", "Sc", "Sc", "Sc", "Sc", "Sc", "Sc", "Sc", "Sc", "Sc"], "cartesian_positions_angstrom": [[2.875, 2.969, -14.598], [0.437, 5.283, -14.471], [-2.462, 4.328, -14.447], [-0.131, 2.077, -14.367], [-5.666, 3.748, -14.373], [-7.622, 3.933, -12.359], [-0.076, 3.84, -12.298], [-3.875, 3.765, -12.282], [-5.734, 5.802, -11.737], [-1.935, 1.895, -11.708], [-1.959, 5.782, -11.711], [-7.718, 3.833, -9.671], [-0.006, 3.856, -9.647], [-3.853, 3.848, -9.634], [-5.807, 5.767, -9.021], [-1.919, 5.782, -8.995], [-1.924, 1.918, -8.992], [-5.783, 3.852, -7.523], [1.925, 3.838, -7.527], [-1.926, 3.853, -7.518], [-3.857, 3.853, -6.118], [-0.0, -0.001, -6.119], [0.002, 3.854, -6.117], [-3.854, 5.781, -4.769], [0.0, 1.927, -4.769], [-3.854, 1.927, -4.769], [-1.927, 1.927, -3.406], [-1.927, 5.781, -3.406], [1.927, 1.927, -3.406], [-1.927, 3.854, -2.044], [-5.781, 3.854, -2.044], [1.927, 3.854, -2.044], [0.0, 0.0, -0.681], [0.0, 3.854, -0.681], [-3.854, 3.854, -0.681], [0.0, 1.927, 0.681], [-3.854, 1.927, 0.681], [-3.854, 5.781, 0.681], [-1.927, 5.781, 2.044], [1.927, 1.927, 2.044], [-1.927, 1.927, 2.044], [-5.781, 3.854, 3.406], [1.927, 3.854, 3.406], [-1.927, 3.854, 3.406], [0.0, 3.854, 4.769], [-3.854, 3.854, 4.769], [0.0, 0.0, 4.769], [-3.839, 1.916, 6.12], [-3.852, 5.78, 6.14], [-0.014, 1.929, 6.113], [-1.925, 1.916, 7.506], [1.895, 1.915, 7.483], [-1.894, 5.75, 7.496], [-1.902, 3.827, 8.865], [-5.78, 3.847, 8.832], [1.934, 3.838, 8.898], [-3.837, 4.066, 10.233], [-3.827, 7.284, 10.234], [0.002, 3.651, 10.344], [-0.31, 5.838, 11.461], [-1.618, 1.681, 11.663], [-6.045, 5.367, 11.852], [-2.721, 5.86, 12.558], [1.617, 3.671, 13.326], [-1.602, 3.602, 13.448], [-0.027, 0.318, 13.56], [-4.543, 4.361, 13.74], [0.13, 5.628, 14.206], [-0.248, 2.34, 15.139], [-4.92, 6.465, 15.412], [-2.693, 4.402, 15.642], [-6.04, 3.656, 15.635], [1.265, 1.53, 18.13], [-3.396, 6.106, 18.249], [-0.968, 3.823, 18.212], [2.058, 4.684, 17.853], [-4.123, 2.995, 18.058], [2.547, 2.876, 20.72], [-5.832, 3.576, 20.719], [0.317, 5.145, 20.658], [-0.48, 2.007, 20.714], [-2.826, 4.37, 20.719]]}}, {"contact_face": "(10-10)", "contact_strains_percent": [3.5, -0.3], "area_angstrom2": 89.1, "formula": "Ga53P60Sc51", "electron_barrier_eV": 0.75, "hole_barrier_eV": 1.48, "interface_energy_J_per_m2": -2.83, "rough_electron_barriers_at_the_semiconductors_upper_and_lower_faces_from_the_field_in_its_middle_eV": [0.62, 0.89], "k_mesh": [4, 4, 1], "largest_force_eV_per_angstrom": 0.052, "relaxation_settled": true, "thickest_mixed_layer_angstrom": 6.3, "contact_atoms": 51, "contact_atoms_over_3.6_angstrom_from_the_semiconductors": 7, "structure_from_the_learned_potential": {"lattice_angstrom": [[3.854, 7.707, 0.0], [-7.707, 7.707, 0.0], [-0.717, 6.267, 38.522]], "species": ["P", "P", "Sc", "Sc", "Sc", "Sc", "Sc", "Sc", "Sc", "P", "P", "Sc", "Ga", "P", "Sc", "P", "Sc", "Sc", "Sc", "Sc", "Ga", "Sc", "Ga", "Ga", "Ga", "Sc", "P", "P", "P", "P", "P", "P", "Ga", "Ga", "Ga", "Ga", "Ga", "Ga", "P", "P", "P", "P", "P", "P", "Ga", "Ga", "Ga", "Ga", "Ga", "Ga", "P", "P", "P", "P", "P", "P", "Ga", "Ga", "Ga", "Ga", "Ga", "Ga", "P", "P", "P", "P", "P", "P", "Ga", "Ga", "Ga", "Ga", "Ga", "Ga", "P", "P", "P", "P", "P", "P", "Ga", "Ga", "Ga", "Ga", "Ga", "Ga", "P", "P", "P", "P", "P", "P", "Ga", "Ga", "Ga", "Ga", "Ga", "Ga", "P", "P", "P", "P", "P", "P", "Ga", "Ga", "Ga", "Ga", "Ga", "Ga", "P", "P", "P", "P", "P", "P", "Sc", "Sc", "Sc", "Ga", "Ga", "Ga", "Ga", "Sc", "Sc", "P", "Sc", "Sc", "P", "P", "P", "P", "Ga", "Sc", "Sc", "Sc", "Sc", "Sc", "Sc", "Sc", "Sc", "Sc", "Ga", "P", "Sc", "Sc", "Sc", "Sc", "Sc", "Sc", "Sc", "Sc", "Sc", "Sc", "Sc", "Sc", "Sc", "Sc", "Sc", "Sc", "Sc", "Sc", "Sc", "Sc"], "cartesian_positions_angstrom": [[0.057, 5.545, -16.588], [-2.147, 13.516, -16.239], [-1.468, 3.206, -15.973], [-4.208, 8.872, -15.969], [-1.149, 10.94, -15.874], [-7.375, 7.97, -15.554], [-4.468, 12.328, -15.493], [0.998, 7.889, -15.307], [-2.096, 6.354, -15.198], [1.113, 2.64, -15.067], [-3.133, 10.5, -14.163], [0.584, 4.913, -13.963], [-3.001, 3.921, -13.837], [2.771, 6.554, -13.708], [-5.115, 5.991, -13.763], [-0.532, 7.207, -13.311], [-0.861, 2.098, -13.069], [-5.28, 9.542, -12.954], [-1.724, 9.249, -12.369], [-3.805, 12.131, -12.141], [-6.879, 7.4, -11.992], [-1.818, 5.536, -11.84], [-0.604, 11.731, -11.652], [0.698, 3.897, -11.505], [-3.952, 7.537, -11.595], [1.344, 7.281, -11.507], [-0.016, 1.801, -10.47], [-3.848, 9.756, -10.484], [0.076, 9.598, -10.438], [-3.905, 13.626, -10.162], [-3.848, 5.748, -10.064], [0.023, 5.672, -10.007], [-1.883, 9.613, -9.015], [-5.763, 9.593, -9.008], [-1.895, 1.949, -8.918], [-2.008, 13.517, -8.772], [-1.921, 5.754, -8.658], [1.966, 5.81, -8.675], [-1.942, 11.513, -7.552], [-5.761, 11.492, -7.526], [-1.936, 7.768, -7.505], [-5.768, 7.758, -7.498], [-1.93, 3.789, -7.447], [1.915, 7.78, -7.446], [0.016, 0.021, -6.114], [0.026, 3.839, -6.12], [-0.022, 7.727, -6.108], [-3.89, 3.838, -6.127], [-3.853, 7.722, -6.119], [-3.845, 11.539, -6.134], [0.0, 1.927, -4.769], [0.0, 5.781, -4.769], [0.0, 9.634, -4.769], [-3.854, 5.781, -4.769], [-3.854, 9.634, -4.769], [-3.854, 13.488, -4.769], [-5.781, 5.781, -3.406], [-5.781, 9.634, -3.406], [1.927, 5.781, -3.406], [-1.927, 1.927, -3.406], [-1.927, 5.781, -3.406], [-1.927, 9.634, -3.406], [-5.781, 7.708, -2.044], [1.927, 3.854, -2.044], [1.927, 7.708, -2.044], [-1.927, 3.854, -2.044], [-1.927, 7.708, -2.044], [-1.927, 11.561, -2.044], [-3.854, 3.854, -0.681], [-3.854, 7.708, -0.681], [-3.854, 11.561, -0.681], [0.0, 0.0, -0.681], [0.0, 3.854, -0.681], [0.0, 7.708, -0.681], [-3.854, 5.781, 0.681], [-3.854, 9.634, 0.681], [-3.854, 13.488, 0.681], [0.0, 1.927, 0.681], [0.0, 5.781, 0.681], [0.0, 9.634, 0.681], [1.927, 9.634, 2.044], [-1.927, 5.781, 2.044], [-1.927, 9.634, 2.044], [-5.781, 5.781, 2.044], [-5.781, 9.634, 2.044], [1.927, 5.781, 2.044], [-1.927, 3.854, 3.406], [-1.927, 7.708, 3.406], [-1.927, 11.561, 3.406], [-5.781, 7.708, 3.406], [1.927, 3.854, 3.406], [1.927, 7.708, 3.406], [0.0, 0.0, 4.769], [0.0, 3.854, 4.769], [0.0, 7.708, 4.769], [-3.854, 3.854, 4.769], [-3.854, 7.708, 4.769], [-3.854, 11.561, 4.769], [-0.078, 1.924, 6.114], [0.041, 5.778, 6.185], [0.002, 9.626, 6.139], [-3.812, 5.789, 6.173], [-3.842, 9.626, 6.147], [-3.854, 13.492, 6.154], [-5.842, 9.656, 7.374], [-1.864, 9.545, 7.483], [-5.771, 5.91, 7.467], [1.858, 9.636, 7.524], [-1.893, 5.745, 7.543], [1.994, 5.792, 7.563], [-1.976, 11.624, 8.773], [-5.77, 7.797, 8.877], [-1.828, 3.808, 9.038], [-5.781, 11.474, 9.039], [1.912, 7.713, 9.101], [-1.916, 7.619, 9.171], [-3.83, 9.544, 9.47], [0.024, 1.773, 9.654], [0.116, 5.615, 9.916], [-0.122, 11.345, 10.107], [-0.031, 8.746, 10.255], [-3.533, 12.39, 10.384], [2.67, 6.605, 11.304], [-5.783, 7.224, 11.442], [-5.658, 11.247, 11.775], [-3.926, 9.151, 11.907], [-2.196, 2.614, 11.974], [-2.374, 7.099, 12.022], [-4.245, 4.988, 12.149], [-0.745, 4.782, 12.248], [0.391, 1.616, 12.232], [-0.327, 8.598, 12.689], [-3.514, 12.932, 12.873], [-2.061, 10.538, 13.22], [0.776, 6.358, 13.383], [3.537, 7.616, 14.002], [-2.534, 4.814, 14.229], [-5.045, 8.997, 14.165], [-0.06, 3.008, 14.504], [-5.441, 5.905, 14.807], [0.702, 9.362, 14.983], [-4.664, 12.133, 15.08], [-2.783, 7.461, 15.286], [0.618, 5.178, 15.666], [-0.451, 11.55, 16.956], [-6.621, 8.399, 16.82], [-1.383, 5.557, 17.138], [-3.342, 9.857, 16.781], [1.934, 6.988, 16.871], [-1.663, 2.354, 17.727], [-4.06, 6.833, 17.789], [1.542, 3.84, 17.732], [-0.745, 8.545, 17.906], [-3.148, 13.04, 17.811], [-2.802, 4.595, 19.904], [-4.937, 9.211, 19.56], [0.43, 6.1, 19.843], [-1.985, 10.853, 19.732], [3.395, 7.695, 19.577], [0.063, 2.94, 20.316], [-2.357, 7.569, 20.307], [-4.702, 12.275, 20.662], [0.647, 9.233, 20.794], [-5.578, 6.309, 20.679]]}, "structure_relaxed_in_r2scan": {"lattice_angstrom": [[3.854, 7.707, 0.0], [-7.707, 7.707, 0.0], [-0.518, 6.278, 38.356]], "species": ["P", "P", "Sc", "Sc", "Sc", "Sc", "Sc", "Sc", "Sc", "P", "P", "Sc", "Ga", "P", "Sc", "P", "Sc", "Sc", "Sc", "Sc", "Ga", "Sc", "Ga", "Ga", "Ga", "Sc", "P", "P", "P", "P", "P", "P", "Ga", "Ga", "Ga", "Ga", "Ga", "Ga", "P", "P", "P", "P", "P", "P", "Ga", "Ga", "Ga", "Ga", "Ga", "Ga", "P", "P", "P", "P", "P", "P", "Ga", "Ga", "Ga", "Ga", "Ga", "Ga", "P", "P", "P", "P", "P", "P", "Ga", "Ga", "Ga", "Ga", "Ga", "Ga", "P", "P", "P", "P", "P", "P", "Ga", "Ga", "Ga", "Ga", "Ga", "Ga", "P", "P", "P", "P", "P", "P", "Ga", "Ga", "Ga", "Ga", "Ga", "Ga", "P", "P", "P", "P", "P", "P", "Ga", "Ga", "Ga", "Ga", "Ga", "Ga", "P", "P", "P", "P", "P", "P", "Sc", "Sc", "Sc", "Ga", "Ga", "Ga", "Ga", "Sc", "Sc", "P", "Sc", "Sc", "P", "P", "P", "P", "Ga", "Sc", "Sc", "Sc", "Sc", "Sc", "Sc", "Sc", "Sc", "Sc", "Ga", "P", "Sc", "Sc", "Sc", "Sc", "Sc", "Sc", "Sc", "Sc", "Sc", "Sc", "Sc", "Sc", "Sc", "Sc", "Sc", "Sc", "Sc", "Sc", "Sc", "Sc"], "cartesian_positions_angstrom": [[-0.058, 5.445, -16.616], [-2.252, 13.311, -16.173], [-1.49, 3.109, -15.977], [-4.252, 8.867, -15.936], [-1.125, 10.78, -15.785], [-7.316, 7.758, -15.178], [-4.52, 12.19, -15.442], [1.033, 7.696, -15.372], [-2.02, 6.508, -15.143], [1.08, 2.552, -15.026], [-3.155, 10.404, -14.116], [0.424, 4.841, -13.95], [-2.828, 4.061, -13.846], [2.594, 6.263, -13.7], [-4.855, 6.041, -13.878], [-0.447, 7.245, -13.271], [-0.932, 2.111, -12.991], [-5.338, 9.508, -12.907], [-1.773, 9.203, -12.284], [-3.721, 12.101, -12.16], [-6.76, 7.2, -12.28], [-1.811, 5.651, -11.786], [-0.49, 11.653, -11.714], [0.596, 3.887, -11.42], [-3.981, 7.542, -11.555], [1.435, 7.233, -11.457], [-0.063, 1.797, -10.424], [-3.835, 9.765, -10.471], [0.102, 9.543, -10.417], [-3.918, 13.71, -10.23], [-3.871, 5.694, -10.095], [0.034, 5.69, -9.964], [-1.872, 9.607, -9.016], [-5.789, 9.58, -9.043], [-1.897, 1.976, -8.917], [-2.031, 13.522, -8.83], [-1.956, 5.746, -8.675], [1.998, 5.799, -8.677], [-1.946, 11.527, -7.562], [-5.758, 11.479, -7.527], [-1.932, 7.756, -7.503], [-5.767, 7.744, -7.508], [-1.938, 3.802, -7.425], [1.926, 7.78, -7.451], [0.016, 0.02, -6.129], [0.03, 3.841, -6.132], [-0.008, 7.723, -6.124], [-3.9, 3.844, -6.136], [-3.857, 7.721, -6.134], [-3.844, 11.534, -6.149], [0.0, 1.927, -4.769], [0.0, 5.781, -4.769], [0.0, 9.634, -4.769], [-3.854, 5.781, -4.769], [-3.854, 9.634, -4.769], [-3.854, 13.488, -4.769], [-5.781, 5.781, -3.406], [-5.781, 9.634, -3.406], [1.927, 5.781, -3.406], [-1.927, 1.927, -3.406], [-1.927, 5.781, -3.406], [-1.927, 9.634, -3.406], [-5.781, 7.708, -2.044], [1.927, 3.854, -2.044], [1.927, 7.708, -2.044], [-1.927, 3.854, -2.044], [-1.927, 7.708, -2.044], [-1.927, 11.561, -2.044], [-3.854, 3.854, -0.681], [-3.854, 7.708, -0.681], [-3.854, 11.561, -0.681], [0.0, 0.0, -0.681], [0.0, 3.854, -0.681], [0.0, 7.708, -0.681], [-3.854, 5.781, 0.681], [-3.854, 9.634, 0.681], [-3.854, 13.488, 0.681], [0.0, 1.927, 0.681], [0.0, 5.781, 0.681], [0.0, 9.634, 0.681], [1.927, 9.634, 2.044], [-1.927, 5.781, 2.044], [-1.927, 9.634, 2.044], [-5.781, 5.781, 2.044], [-5.781, 9.634, 2.044], [1.927, 5.781, 2.044], [-1.927, 3.854, 3.406], [-1.927, 7.708, 3.406], [-1.927, 11.561, 3.406], [-5.781, 7.708, 3.406], [1.927, 3.854, 3.406], [1.927, 7.708, 3.406], [0.0, 0.0, 4.769], [0.0, 3.854, 4.769], [0.0, 7.708, 4.769], [-3.854, 3.854, 4.769], [-3.854, 7.708, 4.769], [-3.854, 11.561, 4.769], [-0.037, 1.914, 6.142], [-0.0, 5.768, 6.195], [0.027, 9.637, 6.079], [-3.803, 5.779, 6.155], [-3.806, 9.644, 6.104], [-3.892, 13.5, 6.138], [-5.752, 9.646, 7.385], [-1.798, 9.541, 7.487], [-5.78, 5.928, 7.412], [1.84, 9.503, 7.512], [-1.925, 5.609, 7.616], [1.939, 5.748, 7.598], [-2.048, 11.708, 8.712], [-5.686, 7.76, 8.848], [-1.891, 3.605, 9.08], [-5.799, 11.427, 9.072], [1.806, 7.608, 9.165], [-2.002, 7.004, 9.567], [-3.495, 9.203, 9.448], [0.024, 1.66, 9.537], [-0.009, 5.423, 10.04], [-0.276, 11.28, 10.112], [-0.292, 8.642, 10.06], [-3.692, 12.11, 10.278], [2.526, 6.482, 11.384], [-5.708, 7.128, 11.419], [-5.658, 11.011, 11.814], [-3.878, 8.962, 11.924], [-2.197, 2.568, 11.821], [-2.343, 6.902, 12.134], [-4.213, 4.881, 12.241], [-0.65, 4.57, 12.372], [0.312, 1.408, 12.112], [-0.19, 8.454, 12.53], [-3.494, 12.76, 12.7], [-1.995, 10.327, 13.21], [0.633, 6.225, 13.654], [3.576, 7.43, 13.954], [-2.492, 4.653, 14.298], [-4.88, 8.71, 14.214], [-0.014, 2.807, 14.368], [-5.489, 5.619, 14.686], [0.752, 9.204, 14.887], [-4.614, 11.922, 14.97], [-2.216, 7.512, 15.133], [0.754, 4.765, 15.789], [-0.369, 11.46, 16.869], [-6.596, 8.314, 16.807], [-1.225, 5.622, 17.059], [-3.1, 9.729, 16.692], [2.007, 6.85, 16.767], [-1.524, 2.415, 17.502], [-3.958, 6.753, 17.512], [1.856, 3.679, 17.819], [-0.523, 8.513, 17.852], [-3.066, 12.965, 17.686], [-2.703, 4.517, 19.716], [-4.748, 9.079, 19.461], [0.511, 5.921, 19.856], [-1.931, 10.782, 19.561], [3.397, 7.596, 19.409], [0.152, 2.744, 20.224], [-2.216, 7.494, 20.129], [-4.57, 12.212, 20.69], [0.764, 9.212, 20.673], [-5.458, 6.263, 20.477]]}}], "notes_on_the_results": {"notes": ["in cells 1, 2 and 3 the two interfaces together are rich in the semiconductor's anions, as the search could choose among a face's endings and add atoms; a real contact with fewer to draw on could have another barrier", "in all of its cells the two crystals have mixed, so the interface isn't abrupt: the barrier there is that of the mixed layer found, and not of the contact's own crystal and face, and the interface energy includes the heat of that reaction, as far as this thin cell and short search let it go", "the search could add or remove atoms at the chemical potentials given, as if from a reservoir, and the interface energy includes what that gained; had the two crystals been their only source, with pure elements left over, the same cells would give −2.56 J/m², or less if those elements reacted in turn", "in cell 1 the thin contact has sheared, changed its structure or lost its order, as most atoms in its middle have left its crystal's sites, and the interface energy includes what that gained"]}, "run_times": ["structure search with the learned potential PET-MAD, 3 runs (82 to 164 atoms): 401 to 676 s each on 16 vCPUs (AMD EPYC, Intel Xeon).", "r²SCAN relaxation in our DFT code, 3 runs (82 to 164 atoms): 109 to 732 s each on 16 vCPUs (AMD EPYC).", "r²SCAN single point in our DFT code (146 atoms): 1,177 s on 16 vCPUs (AMD EPYC).", "r²SCAN single point in our DFT code (82 atoms): 123 s on 16 vCPUs (Intel Xeon).", "r²SCAN single point in our DFT code (164 atoms): 160 s on 60 vCPUs (AMD EPYC)."]}